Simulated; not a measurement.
{"formula": "BaGa2Se4", "space_group": "Cccm", "property": "phonon spectrum", "method": {"name": "harmonic phonons by finite displacements in r²SCAN+rVV10", "program": "The DFT code for the forces and phonopy 4.13 for the interpolation, with our own scripts for the force constants and sums", "known_error": "In our tests of r²SCAN on insulators without moments, the highest optical frequency at Γ, without any longitudinal shift, was typically 1.3% from the measured one (91 crystals) and the entropy at 298 K 1.2% (62), with nine in ten within about 6 and 4%, but one soft polar mode was 30% too low."}, "notes": ["The force constants are from frozen waves at 6 distinct wavevectors, on a superlattice that is at least 12 Å across.", "The LO–TO splitting is from Born charges and ε∞ found by perturbation theory with r²SCAN.", "The sums over the modes are given whether or not the crystal survives to each temperature, and leave out anharmonicity and thermal expansion.", "An instability between the calculated wavevectors could be missed, as could a weak one to a uniform strain.", "The Debye temperature is that of a Debye spectrum with the same mean frequency, and can lie far from the usual one, which rests on the sound waves.", "The dispersion's lines are in the reciprocal axes of the conventional cell, and run from Γ up to the wave that doubles the primitive cell. A point with * is interpolated, which is least sure for the lowest branches, and can make a real mode imaginary. At ζ = 0 the longitudinal modes have their shift for that direction.", "Wavevectors q are in the reciprocal axes of the conventional cell. After ≡ comes the shortest equivalent one.", "The remaining notes are on the crystal's structure and ground state.", "The gap in r²SCAN+rVV10 is typically 20 to 30% too narrow, by our tests."], "structure": {"cell": {"a": 6.269, "b": 11.285, "c": 11.334}, "sites": [["Ba", "4a", 0, 0, 0.25], ["Ga", "8l", 0.0007, 0.2573, 0], ["Se", "8k", 0.25, 0.25, 0.163], ["Se", "8l", 0.2405, 0.9131, 0]], "relaxed_in": "r²SCAN+rVV10", "starting_structure": "a calculated one from the Materials Project"}, "values": {"has_imaginary_modes": false, "highest_frequency_cm-1": 291, "optical_frequencies_at_gamma_cm-1": [33, 46, 46, 54, 62, 62, 73, 82, 85, 86, 86, 93, 99, 107, 108, 119, 123, 127, 130, 132, 135, 153, 154, 175, 179, 199, 199, 203, 208, 212, 214, 214, 215, 250, 253, 253, 271, 290, 291], "frequencies_at_zone_boundary_cm-1": {"q = (0, 0, 1/2)": [23, 23, 26, 26, 43, 43, 51, 51, 71, 71, 82, 82, 88, 88, 97, 97, 103, 103, 123, 123, 131, 131, 139, 139, 154, 154, 177, 177, 199, 199, 206, 206, 213, 213, 215, 215, 253, 253, 271, 271, 290, 290], "q = (1/2, 1/2, 0)": [35, 41, 44, 54, 63, 64, 66, 69, 69, 79, 81, 86, 86, 90, 98, 101, 103, 106, 108, 116, 117, 119, 134, 134, 138, 138, 191, 193, 194, 195, 206, 207, 207, 211, 245, 250, 257, 258, 266, 270, 274, 286], "q = (1/2, 1/2, 1/2)": [36, 46, 50, 53, 59, 60, 68, 68, 74, 77, 79, 84, 85, 90, 100, 100, 105, 105, 109, 114, 117, 121, 134, 134, 137, 139, 191, 193, 193, 195, 206, 207, 207, 211, 244, 250, 256, 257, 268, 273, 274, 282], "q = (1, 0, 0) ≡ (0, 1, 0)": [41, 47, 50, 53, 54, 55, 57, 62, 63, 73, 76, 86, 86, 97, 98, 100, 105, 106, 120, 122, 122, 127, 128, 132, 154, 155, 179, 181, 198, 198, 203, 208, 208, 209, 218, 220, 250, 269, 271, 274, 290, 291], "q = (1, 0, 1/2) ≡ (0, 1, 1/2)": [46, 46, 52, 52, 52, 52, 59, 59, 74, 74, 81, 81, 86, 86, 99, 99, 105, 105, 120, 120, 125, 125, 130, 130, 155, 155, 180, 180, 198, 198, 206, 206, 208, 208, 219, 219, 261, 261, 272, 272, 291, 291]}, "dispersion_cm-1": {"(ζ, 0, 0)": {"ζ = 0": [0, 0, 0, 33, 46, 46, 54, 62, 65, 73, 82, 85, 86, 86, 93, 99, 107, 108, 119, 123, 128, 130, 132, 135, 153, 154, 175, 179, 199, 199, 203, 208, 212, 214, 215, 241, 249, 253, 271, 279, 290, 291], "ζ = 1/2*": [39, 44, 48, 52, 54, 66, 66, 69, 72, 78, 81, 83, 84, 89, 96, 101, 103, 109, 110, 113, 117, 121, 132, 133, 138, 138, 192, 193, 194, 195, 207, 207, 208, 209, 247, 248, 257, 258, 267, 268, 277, 285], "ζ = 1": [41, 47, 50, 53, 54, 55, 57, 62, 63, 73, 76, 86, 86, 97, 98, 100, 105, 106, 120, 122, 122, 127, 128, 132, 154, 155, 179, 181, 198, 198, 203, 208, 208, 209, 218, 220, 250, 269, 271, 274, 290, 291]}, "(0, ζ, 0)": {"ζ = 0": [0, 0, 0, 33, 46, 46, 54, 62, 62, 73, 82, 86, 86, 91, 93, 99, 107, 108, 119, 123, 127, 132, 135, 140, 153, 154, 175, 180, 199, 199, 203, 208, 212, 214, 214, 219, 249, 253, 271, 273, 290, 291], "ζ = 1/2*": [27, 29, 43, 44, 49, 51, 51, 63, 73, 73, 74, 85, 89, 90, 94, 98, 101, 109, 120, 122, 125, 132, 134, 134, 153, 154, 176, 180, 199, 199, 203, 208, 210, 211, 216, 219, 250, 263, 270, 273, 290, 291], "ζ = 1": [41, 47, 50, 53, 54, 55, 57, 62, 63, 73, 76, 86, 86, 97, 98, 100, 105, 106, 120, 122, 122, 127, 128, 132, 154, 155, 179, 181, 198, 198, 203, 208, 208, 209, 218, 220, 250, 269, 271, 274, 290, 291]}, "(0, 0, ζ)": {"ζ = 0": [0, 0, 0, 33, 46, 46, 54, 62, 62, 73, 82, 85, 86, 91, 93, 99, 107, 108, 119, 123, 127, 130, 132, 148, 153, 154, 175, 179, 199, 199, 203, 208, 212, 214, 214, 215, 253, 253, 271, 271, 290, 291], "ζ = 1/4*": [12, 13, 23, 31, 38, 47, 56, 57, 64, 73, 82, 83, 87, 90, 94, 100, 103, 106, 120, 126, 130, 130, 132, 146, 153, 154, 175, 178, 199, 199, 204, 207, 212, 213, 214, 215, 253, 253, 271, 271, 290, 291], "ζ = 1/2": [23, 23, 26, 26, 43, 43, 51, 51, 71, 71, 82, 82, 88, 88, 97, 97, 103, 103, 123, 123, 131, 131, 139, 139, 154, 154, 177, 177, 199, 199, 206, 206, 213, 213, 215, 215, 253, 253, 271, 271, 290, 290]}}, "density_of_states": {"bin_width_cm-1": 20, "percent_of_modes": [0, 4, 10, 12, 13, 8, 13, 3, 1, 9, 10, 2, 6, 6, 4]}, "mean_frequency_cm-1": 143, "mean_frequency_by_element_cm-1": {"Ba": 81, "Ga": 178, "Se": 141}, "debye_temperature_of_the_mean_frequency_K": 275, "widest_gap_cm-1": 20, "branch_groups": [{"branches": 26, "range_cm-1": [0, 155], "kinetic_energy_percent": {"Se": 58, "Ba": 23, "Ga": 19}}, {"branches": 16, "range_cm-1": [175, 291], "kinetic_energy_percent": {"Se": 56, "Ga": 44}}], "zero_point_energy_meV_per_atom": 26.6, "vibrational_free_energy_meV_per_atom": {"50 K": 26, "100 K": 20, "200 K": -4, "298 K": -39, "600 K": -190, "1000 K": -450}, "vibrational_entropy_J_per_K_mol_atoms": {"50 K": 6.1, "100 K": 15.6, "200 K": 29.6, "298 K": 38.9, "600 K": 55.9, "1000 K": 68.5}, "isochoric_heat_capacity_J_per_K_mol_atoms": {"50 K": 9.9, "100 K": 17.4, "200 K": 22.4, "298 K": 23.7, "600 K": 24.6, "1000 K": 24.8}, "isochoric_specific_heat_at_298_K_J_per_g_K": 0.28, "mean_on_site_force_constant_N_per_m": {"Ba": 62, "Ga": 160, "Se": 115}, "rms_displacement_along_one_axis_at_298_K_Å": {"Ba": 0.121, "Ga": 0.111, "Se": 0.113}, "rms_displacement_along_one_axis_at_0_K_Å": {"Ba": 0.043, "Ga": 0.045, "Se": 0.045}, "rms_displacement_by_axis_at_298_K_Å": {"Ba": {"a": 0.141, "b": 0.108, "c": 0.11}, "Ga": {"a": 0.091, "b": 0.118, "c": 0.122}, "Se": {"a": 0.107, "b": 0.116, "c": 0.116}}}, "ground_state": {"method": "r²SCAN+rVV10", "program": "dft", "energy_above_hull_meV_per_atom": 0, "magnetic_order": "none"}, "notes_on_the_results": {"notes": ["The optical frequencies at Γ are without the shift of the longitudinal modes, which takes none above the highest.", "The zone's boundary is listed only where a wave doubles the cell. The softest mode there has 48% of its kinetic energy on Se, 33% on Ba and 19% on Ga, and moves the atoms mostly along a. Ba moves furthest."]}, "run_times": {"this_property": ["r²SCAN+rVV10 single point, 58 runs: from 14 s (14 atoms, 64 k-points) to 46 s (28 atoms, 32 k-points) on 16 vCPUs (AMD EPYC), summing to 27 min.", "r²SCAN DFPT permittivity and Born charges with their ground state (14 atoms, 48 k-points, further k-points of its own for the field's response): 32 s on 16 vCPUs (AMD EPYC).", "phonopy, phonon spectrum and thermal properties from given force constants (14 atoms): 2 s on 4 vCPUs (AMD EPYC).", "phonopy, phonon density of states from given force constants (14 atoms): 2 s on 4 vCPUs (AMD EPYC).", "phonopy, phonon dispersion from given force constants (14 atoms): 2 s on 4 vCPUs (AMD EPYC).", "Together these used 7.4 vCPU-hours."]}}